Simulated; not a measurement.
{"formula": "CaAg2Sb2", "space_group": "Cmcm", "property": "electric field gradients and quadrupole couplings", "method": {"name": "r²SCAN", "program": "dft", "known_error": "In our tests on 74 crystals, 83 quadrupole couplings of various elements lay typically 10% from the measured ones, and within 25% four times in five, though small ones can be far off."}, "notes": ["The gradients are for atoms at rest. Vzz is the tensor's principal value of largest size. A coupling is the size of eQVzz/h, for the isotope's tabulated quadrupole moment Q (Stone, IAEA, INDC(NDS)-0833, 2021). A site's number counts its element's sites in the structure's order.", "Spin–orbit coupling is left out, which can move the gradients at and beside Sb. In our tests it moved some heavy elements' by next to nothing, and Bi's in Bi₂Se₃ by over half."], "caution": "Some of these results are doubtful; see the notes after them.", "values": {"sites": {"Ca": {"Vzz_1e21_V_per_m2": 0.3, "asymmetry": 0.86, "isotope": "43Ca", "quadrupole_coupling_size_MHz": 0.292, "highest_NQR_line_MHz": 0.058}, "Ag1": {"Vzz_1e21_V_per_m2": -5.17, "asymmetry": 0.74}, "Ag2": {"Vzz_1e21_V_per_m2": -5.95, "asymmetry": 0.69}, "Sb1": {"Vzz_1e21_V_per_m2": 20.6, "asymmetry": 0.34, "Vzz_axis": "along b", "isotope": "121Sb", "quadrupole_coupling_size_MHz": 271, "highest_NQR_line_MHz": 79.4}, "Sb2": {"Vzz_1e21_V_per_m2": -37.9, "asymmetry": 0.04, "Vzz_axis": "along b", "isotope": "121Sb", "quadrupole_coupling_size_MHz": 498, "highest_NQR_line_MHz": 149}}}, "structure": {"cell": {"a": 4.451, "b": 24.988, "c": 4.372}, "sites": [["Ca", "4c", 0, 0.1471, 0.25], ["Ag", "4c", 0, 0.5356, 0.25], ["Ag", "4c", 0, 0.9617, 0.25], ["Sb", "4c", 0, 0.3939, 0.25], ["Sb", "4c", 0, 0.7493, 0.25]], "relaxed_in": "r²SCAN", "starting_structure": "a calculated one from the Alexandria database"}, "ground_state": {"method": "r²SCAN", "program": "dft", "energy_above_hull_meV_per_atom": 64, "magnetic_order": "none"}, "notes_on_the_results": {"notes": ["By Löwdin's projections, Sb1's p orbital along the axis of Vzz holds 1.20 electrons, and the two across it 1.39 each on average; Sb2's p orbital along the axis of Vzz holds 1.45 electrons, and the two across it 1.00 each on average. These counts move charge from anions to cations, so they compare only between sites with like neighbours, and to about 0.03 electron. In our tests such counts followed large changes of a gradient, but not always those of about 10%.", "At Ca, Ag1 and Ag2, a coarser mesh of k-points may change the gradient by up to a quarter, or by 0.04 × 10²¹ V/m² where it is small.", "Where the asymmetry is near 1, Vzz's sign and axis say little."]}, "run_times": {"this_property": ["r²SCAN single point with electric field gradients, 2 runs (10 atoms): 14 s (800 k-points) and 26 s (1,728 k-points) on 16 vCPUs (AMD EPYC).", "r²SCAN single point (10 atoms, 384 k-points): 48 s on 4 vCPUs (AMD EPYC).", "Together these used 14 vCPU-minutes."]}}